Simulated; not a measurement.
{"property": "formation energy and charge levels of a defect in a 2D semiconductor or insulator", "host": "monolayer MoS₂ (2H)", "formula": "MoS2", "defect": "Nb on a site of Mo beside F on a site of S", "symbol": "Nb_Mo–F_S", "series": ["Atoms on a site of Mo, beside F on a site of S, in monolayer MoS₂, with what is put in changing", "Monolayers with Nb on the site of a cation beside F on the site of an anion, with the host changing"], "method": "Plane-wave PAW DFT in our DFT code, on a free-standing monolayer that repeats only in its plane, with no symmetry and no vibrations. r²SCAN+rVV10 made 66 rough relaxations in a cell of 48 sites at one k-point, from different sites, remade bonds, random moves and net spins, and from the lowest neutral shapes among 120 relaxations in the learned potential PET-MAD and in another. r²SCAN+rVV10 relaxed the lowest few at each charge in the main cell of 108 sites at Γ, and HSE06, which has no dispersion here, relaxed the lowest few of those, and each charge's shape at the next. r²SCAN+rVV10 also tried HSE06's lowest. rev-vdW-DF2 relaxed only r²SCAN+rVV10's lowest, or failing that HSE06's. Each of these three functionals has its own lattice, which is held. Forces were brought under 0.025 eV/Å. The charges from −2 to +2 were tried. The screened hybrid is a single point on HSE06's structure. It is r²SCAN with a share of exact exchange that follows the sheet's calculated screening, from 6% at short range to 100% at long range. Spin–orbit coupling is only in the values that name it, which are single points with any moment along the normal. Each listed charge's lowest state in the main cell was tested by our DFT code's search for lower electronic states. A charged cell is corrected to a lone defect by our own form of the dielectric-slab correction (after Komsa and others, Phys. Rev. X 4, 031044), with r²SCAN+rVV10's static polarisabilities and the far atoms' potentials.", "lab_check_and_known_error": "This kind missed its lab check for levels, sites and ionisation energies, and passed it for the type of doping. The levels were measured by tunnelling in Mo and W dichalcogenides on substrates, while these sheets are free, and are themselves uncertain by 0.1 to 0.35 eV. With spin–orbit shifts added, HSE06's one-electron levels missed 21 measured depths by 0.30 eV on average (14% of the gap, against a mark of 10%), mostly by being shallower, and ordered 87% of clearly different pairs rightly. Its charge transition levels missed 12 by 0.29 eV (15%), the screened hybrid's by 0.27 (14%), and both ordered only 55% rightly. HSE06 had the measured type of doping in 24 of 26 cases, and the site, shape or spin in 10 of 14, some of them measured on thicker crystals, and two hosts' ionisation energies missed by 3% on average. Before doubtful measurements were set aside those were 25 of 29, 10 of 15 and, for three hosts, 6%. No formation energy was checked against a measurement. In r²SCAN+rVV10, and mostly in Mo and W dichalcogenides, a cell about twice as large moved formation energies and levels by 0.02 eV on average (under 1% of the mean energy or gap), though a shallow carrier's can move by 0.2. In that functional VASP repeated 49 formation energies to 0.02 eV on average (0.7% of their mean size), and 99 levels to under 0.01 eV (0.3% of the gap). In 59 cases from across this kind, a search with three times the starts found an HSE06 state that was over 0.1 eV lower (4% of a typical gap) at 10 of 195 charges, by up to 0.85 eV, though at none in a Mo or W dichalcogenide.", "definitions": "A defect counts as named while its guests stay near their sites and no other atom leaves its own by most of a bond. Other defects of the same atoms, such as swaps, weren't searched in full. Charge transition levels are thermodynamic, between the lowest shapes and spins found at each charge, and include the weakly screened energy of charging a sheet in vacuum. Of the band gaps, only the screened hybrid's and G₀W₀'s have that energy too, so a level just beyond another method's edge (a negative depth) can be inside a free sheet's gap. The screened hybrid's depths can be a few tenths of an eV too large, as its gap is mostly wider than G₀W₀'s and lacks spin–orbit coupling. A substrate or a dielectric would narrow the gap, and make donors and acceptors shallower. A carrier spreads over the cell if its mean weight on the outer half of the atoms is over 60% of that on all. A charge that is only such a carrier isn't counted, and a method that doesn't hold a charge has no value for its levels. A defect that is positive at mid-gap acts as a donor, and one that is negative as an acceptor, while a neutral one may still be a deep trap. There two charges are given where a level lies within 0.1 eV, and a neutral defect's spread carrier counts as given up. The screening length is 2π times the in-plane polarisability. One-electron levels are Kohn–Sham eigenvalues above that method's valence band, aligned by the far atoms with no charge correction. They're among the ten bands on either side of the last filled one, less those that spread over the cell. Without spin or spin–orbit coupling each holds two electrons. HSE06's solid reservoirs have r²SCAN+rVV10's cells, which are scaled to its own minimum unless they hold layers, chains or molecules. In a limit that is rich in one of the host's elements, the monolayer sets the other's, and no further compound is considered. A method in which the monolayer is unstable against its elements has no such limits. Heights count from the bent sheet, and nearest atoms are in Å from the defect's middle, with z along the normal. Moments are Hirshfeld's. A small v is a vacancy.", "notes": ["At the charge +2, HSE06 didn't hold a further hole at the defect.", "In HSE06 the level to the charge -2 lies well inside the conduction band, and isn't listed.", "In the screened hybrid the charge +1 is stable over less than 0.15 eV, which is within the method's error."], "host_values": {"lattice_constants_Å": {"HSE06": [3.15], "r²SCAN+rVV10": [3.172], "rev-vdW-DF2": [3.17]}, "bonds_in_HSE06_Å": {"Mo–S": [2.39]}, "band_gap_eV": {"HSE06": 2.22, "screened hybrid": 2.75, "r²SCAN+rVV10": 1.77, "rev-vdW-DF2": 1.73, "r²SCAN+rVV10 with spin–orbit coupling": 1.73, "G₀W₀ from r²SCAN, on HSE06's structure": 2.49}, "valence_band_from_the_vacuum_eV": {"HSE06": -6.38, "screened hybrid": -6.66, "r²SCAN+rVV10": -6.16, "rev-vdW-DF2": -6.16, "r²SCAN+rVV10 with spin–orbit coupling": -6.12}, "static_screening_length_in_r²SCAN+rVV10_Å": 42.2, "formation_energy_eV_per_formula_unit": {"HSE06": -2.92, "r²SCAN+rVV10": -2.78, "rev-vdW-DF2": -2.68}}, "formation_energy_when_neutral_eV": {"from bcc Nb, F₂ gas, bcc Mo and α-S": {"HSE06": -2.41, "r²SCAN+rVV10": -2.67, "rev-vdW-DF2": -2.3}, "on the two limits": "They are lower bounds, since a guest's own compounds with the host's elements may form first, which can raise them by several eV.", "Mo-rich, with Nb from bcc Nb and F from F₂ gas": {"HSE06": -3.87, "r²SCAN+rVV10": -4.06, "rev-vdW-DF2": -3.64}, "S-rich, with Nb from bcc Nb and F from F₂ gas": {"HSE06": -5.33, "r²SCAN+rVV10": -5.44, "rev-vdW-DF2": -4.97}}, "energy_to_part_it_into_its_two_neutral_defects_eV": {"HSE06": 1.74, "r²SCAN+rVV10": 1.64, "rev-vdW-DF2": 1.68}, "charge_with_the_Fermi_level_at_mid_gap": {"HSE06": "0", "screened hybrid": "0", "r²SCAN+rVV10": "0", "rev-vdW-DF2": "0"}, "charges_stable_within_the_gap": {"HSE06": [0, -1], "screened hybrid": [1, 0, -1]}, "charge_transition_levels": [{"transition": "(+1/0)", "from_the_vacuum_eV": {"HSE06": -6.57, "screened hybrid": -6.54}, "above_the_valence_band_eV": {"HSE06": -0.19, "screened hybrid": 0.11}, "below_the_conduction_band_eV": {"HSE06": 2.42, "screened hybrid": 2.64}}, {"transition": "(0/-1)", "from_the_vacuum_eV": {"HSE06": -4.35, "screened hybrid": -4.3, "r²SCAN+rVV10": -4.32, "rev-vdW-DF2": -4.31, "r²SCAN+rVV10 with spin–orbit coupling": -4.32}, "above_the_valence_band_eV": {"HSE06": 2.03, "screened hybrid": 2.36, "r²SCAN+rVV10": 1.84, "rev-vdW-DF2": 1.85, "r²SCAN+rVV10 with spin–orbit coupling": 1.8}, "below_the_conduction_band_eV": {"HSE06": 0.19, "screened hybrid": 0.4, "r²SCAN+rVV10": -0.07, "rev-vdW-DF2": -0.12, "r²SCAN+rVV10 with spin–orbit coupling": -0.07}}], "agreement_of_the_methods": "HSE06, r²SCAN+rVV10 and rev-vdW-DF2 agree on the sign of the formation energy from the elements, and span 0.37 eV, or 14% of the largest. HSE06, screened hybrid, r²SCAN+rVV10 and rev-vdW-DF2 agree on its charge at mid-gap. From the vacuum, the 2 functionals' (+1/0) levels span 0.03 eV, or 1% of HSE06's gap. From the vacuum, the 4 functionals' (0/-1) levels span 0.05 eV, or 2% of HSE06's gap.", "states": [{"charge": 1, "method": "HSE06", "net_spin_μB": 1, "structure": "One Nb lies 0.06 Å sideways from a site of Mo, with 1 F at 2.17 Å, 5 S at 2.42 (×3) and 2.43 (×2) Å and 6 Mo at 3.12 (×2), 3.15 (×2) and 3.24 (×2) Å. One F lies 0.35 Å inwards from a site of S, with 1 Nb at 2.17 Å and 2 Mo at 2.19 Å. The two sites are 2.39 Å apart. The Nb and the F are 2.17 Å apart.", "largest_moments_μB": ["Mo 0.26", "Mo 0.26", "Nb 0.15"], "Bader_charges_e": ["Nb +1.79", "F -0.73"], "one_electron_levels_in_the_gap_eV": {"HSE06": ["0.39: down, empty, 53% on Mo, 34% on S, 12% on Nb"]}, "charge_correction_eV": 0.74, "nearest_atoms": ["Nb 0.00 -0.90 -0.06", "F 0.00 0.90 1.16", "Mo -1.58 1.79 -0.07", "Mo 1.58 1.79 -0.07", "S 1.59 -1.85 1.52", "S -1.59 -1.85 1.52", "S 0.00 0.92 -1.64", "S -1.59 -1.90 -1.58", "S 1.59 -1.90 -1.58", "S -1.56 3.57 1.51", "S 1.56 3.57 1.51", "S 3.12 0.88 1.51", "S -3.12 0.88 1.51", "Mo -3.15 -0.94 -0.03", "Mo 3.15 -0.94 -0.03", "Mo 1.62 -3.71 0.00", "Mo -1.62 -3.71 0.00"]}, {"charge": 0, "method": "HSE06", "net_spin_μB": 0, "structure": "One Nb lies on a site of Mo, with 1 F at 2.20 Å, 5 S at 2.41 (×3) and 2.43 (×2) Å and 6 Mo at 3.15 (×4) and 3.17 (×2) Å. One F lies 0.36 Å inwards from a site of S, with 2 Mo at 2.19 Å and 1 Nb at 2.20 Å. The two sites are 2.39 Å apart. The Nb and the F are 2.21 Å apart.", "Bader_charges_e": ["Nb +1.76", "F -0.74"], "one_electron_levels_in_the_gap_eV": {"HSE06": [], "r²SCAN+rVV10 with spin–orbit coupling": []}, "nearest_atoms": ["Nb 0.00 -0.92 -0.06", "F 0.00 0.92 1.16", "Mo -1.57 1.81 -0.07", "Mo 1.58 1.81 -0.07", "S 1.59 -1.82 1.53", "S -1.59 -1.82 1.54", "S 1.59 -1.86 -1.60", "S -1.59 -1.86 -1.60", "S 0.00 0.93 -1.64", "S -1.56 3.59 1.51", "S -3.11 0.90 1.51", "S 3.11 0.90 1.51", "S 1.56 3.59 1.51", "Mo 3.15 -0.91 -0.04", "Mo -3.15 -0.91 -0.03", "Mo 1.58 -3.66 -0.01", "Mo -1.58 -3.66 -0.01"]}, {"charge": -1, "method": "HSE06", "net_spin_μB": 1, "structure": "One Nb lies on a site of Mo, with 1 F at 2.14 Å, 5 S at 2.43 Å and 6 Mo at 3.12, 3.17 (×2), 3.18 (×2) and 3.23 Å. One F lies 0.22 Å inwards and 0.28 Å sideways from a site of S, with 1 Mo at 2.13 Å and 1 Nb at 2.14 Å. From it, that site's other neighbours are 1 Mo at 2.65 Å. The two sites are 2.39 Å apart. The Nb and the F are 2.13 Å apart.", "largest_moments_μB": ["Mo 0.80", "Mo 0.06", "F 0.06"], "Bader_charges_e": ["Nb +1.80", "F -0.75"], "one_electron_levels_in_the_gap_eV": {"HSE06": ["0.09: up, filled, 63% on Mo, 31% on S, 6% on Nb", "0.83: up, filled, 61% on Mo, 28% on S, 8% on F", "0.20: down, filled, 56% on Mo, 32% on S, 11% on Nb"], "r²SCAN+rVV10 with spin–orbit coupling": ["0.08: filled", "0.12: filled", "0.18: filled", "1.05: filled"]}, "charge_correction_eV": 0.76, "nearest_atoms": ["Nb 0.12 -0.84 0.00", "F -0.12 0.84 1.29", "Mo -1.45 1.85 -0.02", "S 1.73 -1.76 1.56", "S 1.71 -1.80 -1.57", "S -1.45 -1.80 -1.57", "S -1.48 -1.78 1.56", "S 0.14 0.99 -1.60", "Mo 1.80 1.91 -0.19", "S -3.01 0.95 1.53", "S -1.41 3.65 1.53", "S 3.24 0.97 1.47", "S 1.71 3.63 1.46", "Mo 1.71 -3.60 0.01", "Mo -3.03 -0.86 -0.02", "Mo 3.29 -0.86 -0.03", "Mo -1.45 -3.60 0.01"]}], "run_times": ["r²SCAN+rVV10 single point in our DFT code (48 atoms): 16 s on 4 vCPUs (AMD EPYC).", "r²SCAN+rVV10 rough relaxations of the search, up to eight in turn, in our DFT code, 16 runs (48 atoms): 57 to 1,436 s each on 4 vCPUs (AMD EPYC 9755).", "relaxations with a learned potential, and not DFT (48 atoms): 2 s on one shared H100.", "relaxations with the learned potential PET-MAD, and not DFT (48 atoms): 153 s on 16 vCPUs (AMD EPYC).", "r²SCAN+rVV10 single point in our DFT code, 5 runs (108 atoms): 28 to 128 s each on 16 vCPUs (AMD EPYC, AMD EPYC 9755, Intel Xeon 6975P-C, Intel Xeon Platinum 8488C).", "r²SCAN+rVV10 relaxation in our DFT code, 7 runs (108 atoms): 82 to 221 s each on 16 vCPUs (AMD EPYC 9755, Intel Xeon 6975P-C, Intel Xeon Platinum 8375C).", "HSE06 single point in our DFT code (108 atoms): 13 s on one H200.", "HSE06 relaxation in our DFT code, 9 runs (108 atoms): 12 to 41 s each on one H100.", "HSE06 search for a lower electronic state in our DFT code, 4 runs (108 atoms): 40 to 73 s each on one H100.", "screened hybrid single point in our DFT code (108 atoms): 24 s on one H200.", "screened hybrid single point with a search for a lower electronic state in our DFT code, 4 runs (108 atoms): 37 to 114 s each on one H100.", "rev-vdW-DF2 single point in our DFT code (108 atoms): 30 s on 16 vCPUs (AMD EPYC).", "rev-vdW-DF2 relaxation with a search for a lower electronic state in our DFT code, 4 runs (108 atoms): 100 to 451 s each on 16 vCPUs (AMD EPYC 9755).", "r²SCAN+rVV10 search for a lower electronic state in our DFT code, 4 runs (108 atoms): 309 to 725 s each on 16 vCPUs (AMD EPYC 9755, Intel Xeon 6975P-C).", "r²SCAN+rVV10 spin–orbit single point in our DFT code (108 atoms): 11 s on one H200.", "r²SCAN+rVV10 spin–orbit single point with a search for a lower electronic state in our DFT code, 3 runs (108 atoms): 18 to 39 s each on one H100."]}